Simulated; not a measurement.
{"formula": "ScAsO4", "space_group": "Cmcm", "property": "Bader charges", "method": {"name": "r²SCAN, with Bader's analysis of the density", "program": "our DFT code", "known_error": "In our tests on over 100 crystals, our DFT code's and VASP's mean charges of an element differed by 0.01 e in the median, and by about 0.3 e at most, in perchlorates, where our DFT code's match a calculation with all the electrons."}, "notes": ["Sites are numbered by element in the order of the structure's list, and are given only where an element's atoms differ by 0.05 e or more.", "A Bader charge is not an oxidation state: in a salt it's usually smaller, and in an alloy it also counts how the atoms share the space.", "Our own script averages the atoms' charges, and gives any maximum of the density on a bond between two like atoms of a non-metal or metalloid to those atoms.", "The remaining notes are on the crystal's structure and ground state.", "The gap in r²SCAN is typically 20 to 30% too narrow, by our tests."], "caution": "The crystal's structure or ground state is in some doubt; see the notes after the results.", "values": {"mean_charges_e": {"Sc": 2.19, "As": 2.87, "O": -1.26}, "charges_of_unlike_sites_e": {"O1": -1.24, "O2": -1.29}, "mean_basin_volumes_Å3": {"Sc": 8.6, "As": 7.7, "O": 15.1}}, "structure": {"cell": {"a": 5.533, "b": 8.27, "c": 6.686}, "sites": [["Sc", "4a", 0, 0, 0], ["As", "4c", 0, 0.3527, 0.25], ["O", "8f", 0, 0.2437, 0.0415], ["O", "8g", 0.248, 0.9737, 0.25]], "relaxed_in": "r²SCAN", "starting_structure": "a calculated one from the Alexandria database"}, "ground_state": {"method": "r²SCAN", "program": "our DFT code", "energy_above_hull_meV_per_atom": 38, "magnetic_order": "none"}, "notes_on_the_results": {"notes": ["The remaining notes are on the crystal's structure and ground state.", "The crystal lies 38 meV per atom above another structure of this formula, one from the Materials Project in space group I4_1/amd."]}, "run_times": {"this_property": ["Our DFT code, r²SCAN single point with Bader charges (12 atoms, 240 k-points): 15 s on 4 vCPUs (AMD EPYC)."]}}